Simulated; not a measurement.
{"formula": "Rb2Zn2SnTe4", "space_group": "C2/m", "property": "effective masses", "method": {"name": "r²SCAN+rVV10 without spin–orbit coupling or phonons, as the bare bands' conductivity masses, averaged over each edge's carriers at 300 K", "program": "The DFT code and BoltzTraP2 26.3.1", "known_error": "In our tests against HSE06 with spin–orbit coupling, r²SCAN's mean masses were 8% off for the electrons of 12 semiconductors and 13% off for the holes of nine, which were mostly too light."}, "notes": ["A carrier's mass is the harmonic mean over directions.", "The distance to the next band is the least at one k-point, among the states within 0.1 eV of the edge.", "Spin–orbit coupling on its heavy atoms can change the masses markedly.", "Coordinates of k are in the reciprocal axes of the conventional cell.", "The remaining notes are on the crystal's structure and ground state.", "Without spin–orbit coupling, a narrow gap in r²SCAN+rVV10 of a compound of Sb, Te, Hg or Tl can be too wide as well as too narrow."], "structure": {"cell": {"a": 16.76, "b": 4.458, "c": 8.583, "beta": 109.8}, "sites": [["Rb", "4i", 0.1297, 0, 0.5477], ["Zn", "4i", 0.3287, 0, 0.0254], ["Sn", "2a", 0, 0, 0], ["Te", "4i", 0.2037, 0, 0.1695], ["Te", "4i", 0.4789, 0, 0.2452]], "relaxed_in": "r²SCAN+rVV10", "starting_structure": "a calculated one from the Alexandria database"}, "values": {"electron_mass_mₑ": 0.35, "electron_masses_by_direction_mₑ": {"along a": 0.23, "along b": 0.25, "normal to the ab plane": 21}, "electron_density_of_states_mass_mₑ": 0.86, "effective_density_of_conduction_states_at_300_K_per_cm3": 2e+19, "conduction_bottom_at": "Γ", "distance_to_the_next_conduction_band_eV": 0.9, "hole_mass_mₑ": 0.66, "hole_masses_by_direction_mₑ": {"along b": 0.31, "along c": 0.82, "normal to the bc plane": 14}, "hole_density_of_states_mass_mₑ": 2.7, "effective_density_of_valence_states_at_300_K_per_cm3": 1.1e+20, "valence_top_at": "near k = (0.63, 0.19, −0.52)", "distance_to_the_next_valence_band_eV": 1.02}, "ground_state": {"method": "r²SCAN+rVV10", "program": "dft", "energy_above_hull_meV_per_atom": 20, "magnetic_order": "none"}, "run_times": {"this_property": ["r²SCAN+rVV10 single point with band energies, 5 runs (9 atoms, 80 k-points): from 11 s (bands at 58 k-points) to 34 s (bands at 320 k-points) on 16 vCPUs (Intel Xeon), summing to 1.8 min.", "r²SCAN+rVV10 single point with band energies (9 atoms, 80 k-points, bands at 1 k-point): 24 s on 4 vCPUs (Intel Xeon).", "BoltzTraP2, band interpolation and Boltzmann transport (9 atoms, 2 bands, 561 irreducible k-points): 4 s on 4 vCPUs (AMD EPYC).", "Together these used 30 vCPU-minutes."]}}